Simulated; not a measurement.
{"formula": "Y3Pd2Zn3", "space_group": "P-62m", "property": "relaxed structure and formation energy", "method": {"name": "r²SCAN", "program": "dft", "known_error": "On alloys and other crystals with few anions or none in our tests, it missed measured formation enthalpies by 0.05 eV per atom and volumes by 1.5% on average. Its competing phases and elements may have used any of our builds. Put on one zero, their energies agreed within 0.13 meV per atom in nine of ten, but about one magnetic run in fifty ended in another state."}, "notes": ["The hull is built from a list of measured and predicted phases of these elements, in the same method. Most of those were relaxed by a learned potential and then loosely by DFT, which in a few left the potential's cell as it was.", "In our tests the cohesive energies of 22 transition metals missed by 0.4 eV per atom on average, and a compound carries its elements' errors in proportion.", "The states at the Fermi level are averaged over about 0.1 eV.", "The formation energy is relative to hcp Y (ferromagnetic in r²SCAN, unlike the real metal; the moments lower that metal by about 40 meV per Y atom), fcc Pd (ferromagnetic in r²SCAN, unlike the real metal; the moments lower that metal by about 10 meV per Pd atom) and hcp Zn.", "Our list of phases has no other structure of this formula, so none was compared."], "values": {"formation_energy_eV_per_atom": -0.603, "energy_above_hull_meV_per_atom": 86, "cohesive_energy_eV_per_atom": 3.72, "band_gap_eV": 0.0, "states_at_fermi_level_per_eV_per_atom": 0.55, "unenhanced_sommerfeld_coefficient_mJ_per_K2_per_mol_of_atoms": 1.29, "density_g_per_cm3": 6.7, "volume_Å3_per_atom": 20.94, "magnetic_order": "none", "dimensions_of_bonding": 3, "is_polar": false, "nearest_neighbours_Å": {"Pd–Zn": 2.82, "Y–Pd": 2.89}, "neighbours": {"Y": "4 Pd at 2.89 Å and 6 Zn (4 at 3.12 and 2 at 3.26 Å)", "Pd": "3 Zn at 2.82 Å and 6 Y at 2.89 Å", "Zn": "2 Pd at 2.82 Å, 2 Zn at 2.84 Å and 6 Y (4 at 3.12 and 2 at 3.26 Å)"}, "shortest_distances_of_other_pairs_Å": {"Y–Y": 3.79, "Pd–Pd": 3.8}, "lowest_mixture_of_other_formulas": [{"formula": "YZn2", "space_group": "Imma", "share_of_atoms": 0.375, "formation_energy_eV_per_atom": -0.453, "structure_is_by_analogy": true}, {"formula": "YPdZn", "space_group": "Pnma", "share_of_atoms": 0.375, "formation_energy_eV_per_atom": -0.771, "structure_is_from": "the Materials Project"}, {"formula": "YPd", "space_group": "Cmcm", "share_of_atoms": 0.25, "formation_energy_eV_per_atom": -0.921, "structure_is_from": "the Materials Project"}], "energy_above_that_mixture_meV_per_atom": 86}, "structure": {"cell": {"a": 7.139, "c": 3.796}, "sites": [["Y", "3f", 0.3982, 0, 0], ["Pd", "2d", "1/3", "2/3", 0.5], ["Zn", "3g", 0.77, 0, 0.5]], "relaxed_in": "r²SCAN", "before_relaxation": {"source": "a guess, made by putting other elements into a known structure and scaling its cell", "space_group": "P-62m", "cell": {"a": 7.36, "c": 3.599}, "sites": [["Y", "3f", 0.409, 0, 0], ["Pd", "2d", "1/3", "2/3", 0.5], ["Zn", "3g", 0.7628, 0, 0.5]]}}, "notes_on_the_results": {"notes": ["DFT reaches this structure both by itself and after a learned potential has taken the relaxation's first steps. No distortion of lower symmetry was looked for, except any that an order of spins or orbitals brings, so the crystal may be unstable against one.", "No lower state came from starting with parallel or opposed spins."]}, "run_times": {"relaxation_and_ground_state": ["The learned potential PET-MAD, first guess at the structure, which DFT may not use (8 atoms): 15 s on 4 vCPUs (AMD EPYC).", "r²SCAN single point, 10 runs: from 11 s (8 atoms, 250 k-points, light settings) to 42 s (16 atoms, 5×5×5 k-mesh, spin-polarised, light settings) on 4 vCPUs (AMD EPYC), summing to 3.8 min.", "r²SCAN single point, 3 runs (16 atoms, 180 k-points, spin-polarised, light settings): 20 to 32 s each on 16 vCPUs (AMD EPYC), summing to 75 s.", "r²SCAN relaxation, 2 runs (8 atoms, 5 steps): 19 s (128 k-points) and 25 s (270 k-points) on 4 vCPUs (AMD EPYC).", "r²SCAN relaxation (8 atoms, 637 k-points, 5 steps): 12 s on 16 vCPUs (AMD EPYC).", "r²SCAN single point with band energies (8 atoms, 396 k-points, bands at 128 k-points): 29 s on 4 vCPUs (AMD EPYC).", "Together these used 44 vCPU-minutes."]}}